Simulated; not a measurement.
{"formula": "In(OH)3", "space_group": "R-3", "property": "relaxed structure and ground state", "method": {"name": "vdW-DF3-opt2", "program": "VASP 6.6.1", "in_general": "The crystal is relaxed with density functional theory in VASP, a plane-wave PAW code, using vdW-DF3-opt2, a nonlocal van der Waals functional, with spin. DFT starts from a learned potential's guess (PET-MAD or PET-OMat) where that lies near the starting structure, and from the starting structure too where the guess goes far. A few collinear magnetic orders are tried wherever a moment survives, and the relaxation keeps the starting symmetry unless such an order lowers it. All this is at 0 K, for perfectly ordered crystals, without zero-point energy, spin–orbit coupling or a Hubbard U. VASP gives the energies, forces and stresses, and our own optimiser moves the atoms and the cell, with the stress corrected for the finite cutoff.", "caveats": ["The real crystal is cubic, with each H in one of two places at random. This is an ordered model of it."]}, "structure": {"cell": {"a": 11.32, "c": 6.857}, "sites": [["In", "3a", 0, 0, 0], ["In", "9e", 0.5, 0, 0], ["O", "18f", 0.0049, 0.1638, 0.1743], ["O", "18f", 0.0545, 0.2736, 0.6074], ["H", "18f", 0.0262, 0.5999, 0.6467], ["H", "18f", 0.077, 0.8811, 0.737]], "relaxed_in": "vdW-DF3-opt2", "starting_structure": "a calculated one from the Materials Project", "before_relaxation": {"space_group": "R-3", "cell": {"a": 11.299, "c": 6.842}, "sites": [["In", "3a", 0, 0, 0], ["In", "9e", 0.5, 0, 0], ["O", "18f", 0.0059, 0.1628, 0.1761], ["O", "18f", 0.0541, 0.2744, 0.6059], ["H", "18f", 0.0256, 0.6002, 0.6485], ["H", "18f", 0.0758, 0.8808, 0.7379]]}}, "values": {"volume_Å3_per_atom": 9.06, "density_g_per_cm3": 4.34, "formation_energy_eV_per_atom": -1.337, "band_gap_eV": 2.8, "least_direct_gap_eV": 2.91, "magnetic_order": "none"}, "notes_on_the_results": {"notes": ["Relaxed In(OH)₃: space group R-3, 28 atoms in the primitive cell, 9.06 Å³ per atom, 4.34 g/cm³", "Neighbours: In1 has 6 O at 2.18 Å [InO₆ octahedron]. In2 has 6 O (2 at 2.17, 2 at 2.18 and 2 at 2.21 Å) [InO₆ octahedron, angles 86 to 94°]. O1 has 1 H at 1.01 Å and 2 In at 2.17 and 2.18 Å (In–O–In 133°). O2 has 1 H at 1.00 Å and 2 In at 2.18 and 2.21 Å (In–O–In 131°). H1 has 1 O at 1.00 Å, and faces 1 O at 1.80 Å (O–H···O 175°). H2 has 1 O at 1.01 Å, and faces 1 O at 1.65 Å (O–H···O 173°). The shortest In–In distance is 3.99 Å.", "Formation energy: −1.337 eV per atom, from tetragonal In (space group I4/mmm), O₂ molecules and H₂ molecules.", "Magnetism: no moments survive from a start with parallel spins.", "Band gap (vdW-DF3-opt2): 2.80 eV, indirect, from the zone-boundary point k = (0, 1, 0.5) to Γ. The least direct gap is 2.91 eV, at Γ. Here k is in the reciprocal axes of the conventional cell."]}, "run_times": {"this_calculation": ["The learned potential PET-MAD, first guess at the structure, which DFT may not use (28 atoms): 15 s on 4 vCPUs (AMD EPYC).", "VASP, vdW-DF3-opt2 single point, 2 runs (28 atoms): 70 s (3×3×3 k-mesh, spin-polarised, light settings) and 2.9 min (5×5×5 k-mesh) on 32 vCPUs (AMD EPYC).", "The learned potential PET-OMat, finite-difference Hessian to precondition DFT's relaxation (28 atoms): 10 s on 4 vCPUs (Intel Xeon).", "VASP, vdW-DF3-opt2 relaxation (28 atoms, 3×3×3 k-mesh, 4 steps): 7.0 min on 32 vCPUs (AMD EPYC).", "VASP, vdW-DF3-opt2 single point with band energies (28 atoms, 32 k-points, bands at 47 k-points): 3.6 min on 32 vCPUs (AMD EPYC).", "Together these used 7.9 vCPU-hours."]}}